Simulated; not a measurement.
{"formula": "WO2F2", "space_group": "Cc", "property": "relaxed structure and formation energy", "method": {"name": "r²SCAN+rVV10", "program": "our DFT code", "known_error": "On layered crystals in our tests, it missed measured formation enthalpies by 0.08 eV per atom and volumes by 1.9% on average; but in 131 F-rich crystals, r²SCAN+rVV10, mostly without a U, made every volume smaller than the measured one, by 6% on average. Its competing phases and elements may have used any of our builds. Put on one zero, their energies agreed within 0.13 meV per atom in nine of ten, but about one magnetic run in fifty ended in another state."}, "notes": ["The values with spin–orbit coupling rest on a further run, with no atom moved. All the others leave it out. In our tests on six compounds, our DFT code and VASP differed by 0.01 eV per atom on average in the coupling's effect on the formation energy.", "The hull is built from a list of measured and predicted phases of these elements, in the same method. Most of those were relaxed by a learned potential and then loosely by DFT, which in a few left the potential's cell as it was.", "In our tests the cohesive energies of 22 transition metals missed by 0.4 eV per atom on average, and a compound carries its elements' errors in proportion.", "A label such as O1 counts that element's sites, in the structure's order.", "The formation energy is relative to bcc W, O₂ molecules and F₂ molecules.", "The gap in r²SCAN+rVV10 is typically 20 to 30% too narrow, by our tests."], "values": {"formation_energy_eV_per_atom": -2.643, "energy_above_hull_meV_per_atom": 0, "cohesive_energy_eV_per_atom": 5.82, "band_gap_eV": 2.9, "gap_is_direct": false, "least_direct_gap_eV": 3.64, "density_g_per_cm3": 6.8, "volume_Å3_per_atom": 12.39, "magnetic_order": "none", "formation_energy_with_spin_orbit_eV_per_atom": -2.631, "band_gap_with_spin_orbit_eV": 2.83, "least_direct_gap_with_spin_orbit_eV": 3.59, "dimensions_of_bonding": 2, "is_polar": true, "nearest_neighbours_Å": {"W–O": 1.75, "W–F": 1.86}, "neighbours": {"W": "4 O (2 at 1.75 to 1.76 and 2 at 2.10 to 2.15 Å) and 2 F at 1.86 Å [WO₄F₂ octahedron, uneven bonds, angles 79 to 102°]", "O1": "2 W at 1.76 and 2.10 Å (180° apart)", "O2": "2 W at 1.75 and 2.15 Å (171° apart)", "F1": "1 W at 1.86 Å", "F2": "1 W at 1.86 Å"}, "shortest_distances_of_other_pairs_Å": {"W–W": 3.86}, "lowest_mixture_of_other_formulas": [{"formula": "WOF4", "space_group": "I4", "share_of_atoms": 0.6, "formation_energy_eV_per_atom": -2.814, "structure_is_from": "the Materials Project"}, {"formula": "WO3", "space_group": "P-1", "share_of_atoms": 0.4, "formation_energy_eV_per_atom": -2.332, "structure_is_from": "the Materials Project"}], "energy_above_that_mixture_meV_per_atom": -22}, "structure": {"cell": {"a": 9.165, "b": 3.885, "c": 7.659, "beta": 114.66}, "sites": [["W", "4a", 0, 0.0606, 0], ["O", "4a", 0.0001, 0.0071, 0.2282], ["O", "4a", 0, 0.4917, 0.4801], ["F", "4a", 0.2183, 0.0084, 0.575], ["F", "4a", 0.2818, 0.4904, 0.857]], "relaxed_in": "r²SCAN+rVV10", "before_relaxation": {"source": "a calculated one from the Open Quantum Materials Database", "space_group": "Cc", "cell": {"a": 9.148, "b": 3.86, "c": 7.636, "beta": 114.57}, "sites": [["W", "4a", 0, 0.0581, 0], ["O", "4a", 0, 0.0054, 0.2319], ["O", "4a", 0, 0.4853, 0.4814], ["F", "4a", 0.2221, 0.0063, 0.5796], ["F", "4a", 0.278, 0.4928, 0.8583]]}}, "notes_on_the_results": {"notes": ["DFT reaches this structure both by itself and after a learned potential has taken the relaxation's first steps. No distortion of lower symmetry was looked for, except any that an order of spins or orbitals brings, so the crystal may be unstable against one.", "Through its 4 O and 2 F, W shares corners with 4 W (W–O–W 171 to 180°).", "The strongest bonds, judged by their lengths, form layers, and the shortest contact between those is F–F at 2.73 Å.", "Another structure of this formula, one from the Materials Project in space group Cmcm, lies 3 meV per atom above the crystal, which counts as a tie, and has nearly the same volume.", "No moments survive from a start with parallel spins.", "The band gap is indirect, from the zone-boundary point k = (0.5, 0.5, 0) to Γ. The least direct gap lies at a point near k = (0, 0.52, 0). Here k is in the reciprocal axes of the conventional cell."]}, "run_times": {"relaxation_and_ground_state": ["The learned potential PET-MAD, first guess at the structure, which DFT may not use (10 atoms): 12 s on 4 vCPUs (AMD EPYC).", "Our DFT code, r²SCAN+rVV10 single point, 3 runs (10 atoms): from 7 s (64 k-points) to 15 s (72 k-points, spin-polarised) on 4 vCPUs (AMD EPYC), summing to 36 s.", "Our DFT code, r²SCAN+rVV10 relaxation, 3 runs (10 atoms): from 6 s (81 k-points, 2 steps) to 10 s (72 k-points, 9 steps) on 16 vCPUs, summing to 24 s.", "Our DFT code, r²SCAN+rVV10 relaxation, 2 runs (10 atoms, 64 k-points): 13 s (5 steps) and 19 s (7 steps) on 4 vCPUs (AMD EPYC).", "Our DFT code, r²SCAN+rVV10 single point with band energies (10 atoms, 81 k-points, bands at 154 k-points): 8 s on 16 vCPUs (AMD EPYC).", "Our DFT code, r²SCAN+rVV10 single point with band energies (10 atoms, 81 k-points, bands at 28 k-points): 9 s on 4 vCPUs (AMD EPYC).", "Our DFT code, r²SCAN+rVV10+SOC single point with band energies (10 atoms, 64 k-points, bands at 12 k-points): 8 s on 16 vCPUs (AMD EPYC).", "Together these used 17 vCPU-minutes."]}}